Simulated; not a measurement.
{"formula": "Ba3Si6O12N2", "space_group": "P-3", "property": "elastic stiffness", "method": {"name": "r²SCAN, from the stresses under strains of about 1% with the atoms relaxed, at 0 K", "program": "dft", "known_error": "In our tests of r²SCAN on semiconductors and insulators without moments, the bulk modulus was typically 6% from the measured one (167 crystals), and the shear modulus 4%, mostly too high (57)."}, "notes": ["The constants are the independent ones, in Voigt's notation, with x along a and y in the plane of a and b.", "The first three moduli are a polycrystal's, as Hill's means of Reuss's and Voigt's bounds, and they give the sound speeds and the Debye temperature. The hydrostatic bulk modulus is a single crystal's, in the limit of zero pressure. The minimum conductivity is Cahill's estimate of what vibrations alone would carry in the same solid fully disordered, at high temperature, and isn't the crystal's.", "An elastically stable crystal can still have unstable vibrations.", "The remaining notes are on the crystal's structure and ground state.", "The gap in r²SCAN is typically 20 to 30% too narrow, by our tests."], "values": {"bulk_modulus_GPa": 77.8, "shear_modulus_GPa": 47.4, "young_modulus_GPa": 118, "poisson_ratio": 0.25, "elastically_stable": true, "elastic_constants_GPa": {"C11": 178, "C12": 58.7, "C13": 32.9, "C33": 117, "C44": 40.8, "C14": 14.7, "C15": -11.6}, "density_g_per_cm3": 4.18, "hydrostatic_bulk_modulus_GPa": 75.4, "bulk_modulus_bounds_GPa": [75.4, 80.2], "shear_modulus_bounds_GPa": [43.4, 51.5], "universal_anisotropy_index": 1.0, "bulk_over_shear_modulus": 1.64, "young_moduli_along_x_y_z_GPa": [139, 139, 108], "linear_compressibilities_along_x_y_z_per_TPa": [3.3, 3.3, 6.67], "longitudinal_sound_speed_km_per_s": 5.81, "transverse_sound_speed_km_per_s": 3.37, "mean_sound_speed_km_per_s": 3.74, "debye_temperature_K": 464, "minimum_lattice_thermal_conductivity_W_per_m_K": 1.2}, "structure": {"cell": {"a": 7.521, "c": 6.487}, "sites": [["Ba", "1a", 0, 0, 0], ["Ba", "2d", "1/3", "2/3", 0.102], ["Si", "6g", 0.1713, 0.4068, 0.6103], ["O", "6g", 0.0154, 0.3178, 0.4101], ["O", "6g", 0.0615, 0.3607, 0.8283], ["N", "2d", "1/3", "2/3", 0.5647]], "relaxed_in": "r²SCAN", "starting_structure": "a calculated one from the Materials Project"}, "ground_state": {"method": "r²SCAN", "program": "dft", "energy_above_hull_meV_per_atom": 0, "magnetic_order": "none"}, "run_times": {"this_property": ["r²SCAN relaxation in a fixed cell for the elastic constants, 5 runs (23 atoms, 80 k-points): from 11 s (3 steps) to 26 s (5 steps) on 16 vCPUs (AMD EPYC), summing to 1.8 min."]}}